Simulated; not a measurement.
{"material": "amorphous Si₅₀Al₃₂Hf₁₈ oxynitride with 50% N", "nominal_atomic_percent": {"Al": 12.94, "Hf": 7.28, "N": 29.77, "O": 29.77, "Si": 20.23}, "how_its_cells_were_made": "The learned potential PET-MAD-S 1.6 cooled 6 melts of about 99 atoms (starting temperature 3800 to 4200 K) at 83 to 92 K/ps, with its pressure corrected to DFT's, to 45% of their starting temperature, and then to 300 K in a few ps. VASP, in r²SCAN+rVV10 without spin, then relaxed each glass's atoms and volume at 0 K. Springs kept the hot anions from pairing. So fast a quench leaves more disorder than a real glass has, and the composition may really crystallise or unmix.", "cells": 6, "density": {"method": "The volume that VASP's r²SCAN+rVV10 gave after the learned potential's quench.", "known_error": "It was 4% from the measured density (root mean square) in 45 oxide glasses and dense films.", "g_per_cm3": 4.31}, "thermal_conductivity": {"method": "Calculated by the harmonic theory of Allen and Feldman, in r²SCAN+rVV10 without spin, by our plane-wave PAW DFT code. That relaxed each cell's atoms again at its volume, to 0.003 eV/Å, and found its force constants by perturbation theory, at 500 eV and Γ. They were interpolated to 4×4×4 wavevectors, with the long-ranged forces of the Born charges. A mode's diffusivity sums its couplings to the others by the heat flux, and we gave that sum's delta function a Gaussian's standard deviation of 1.5 to 1.6 meV, which is four spacings of the lower half of the modes. The modes have Bose–Einstein statistics, and the structure is frozen at every temperature. Anharmonicity, the long free paths of sound waves, any electrons' heat and a film's interfaces are left out.", "known_error": "It usually reads low, and it failed its check on films. For about 55 bulk oxide glasses at room temperature, it gave a median 0.8 of the measured value, and 0.65 to 1.1 for eight in ten. About a quarter of those were measured as diffusivities, which we multiplied by our own heat capacities. For 19 oxide and nitride films the median was 0.8 too, but that range was 0.5 to 1.6, and it predicted the changes between one laboratory's films no better than assuming none. In–Zn and In–Ga–Zn oxides read 0.45 to 0.75, and no oxide of Hf or Zr could be checked. Other temperatures are nearly unchecked, and the cold values can be much lower still, as Si₃N₄'s was at 100 K.", "numerical_tests": "In tests on three to fourteen oxide cells each, other k-points, a higher cutoff or HSE06 moved the value at 300 K by under 2%. Twice the atoms moved Al₂O₃'s by 2%, and SiO₂'s by −1 ± 8%. VASP's force constants, with our own sum, agreed within 3% in two cells.", "at_300_k_w_per_m_k": 0.919, "its_standard_error_over_the_cells": 0.02, "by_cell_at_300_k_w_per_m_k": {"1": 0.992, "2": 0.891, "3": 0.921, "4": 0.969, "5": 0.896, "6": 0.844}, "thermal_diffusivity_at_300_k_mm2_per_s": 0.427, "by_temperature_w_per_m_k": {"100 K": 0.361, "150 K": 0.56, "200 K": 0.714, "250 K": 0.831, "300 K": 0.919, "400 K": 1.04, "500 K": 1.11, "600 K": 1.15}}, "minimum_thermal_conductivity": {"method": "Cahill and Pohl's formula, for comparison, with the speeds of sound from Voigt's averages of VASP's r²SCAN+rVV10 elastic constants. For those a learned potential proposed how the ions follow a strain.", "known_error": "For about 75 oxides and nitrides, the value at 300 K was a median 1.0 times the measured one, and 0.7 to 1.6 for eight in ten. Such cells' Young's moduli average about a fifth under the measured ones, so the speeds are probably a tenth low.", "longitudinal_and_transverse_speeds_km_per_s": [6.86, 3.8], "at_300_k_w_per_m_k": 1.2, "at_high_temperature_w_per_m_k": 1.5}, "thermodynamics": {"method": "Our harmonic sums over the same r²SCAN+rVV10 modes of our DFT code, at constant volume.", "known_error": "They weren't checked against measurements. They leave out anharmonicity, expansion, the glass transition and the configurational entropy.", "heat_capacity_j_per_g_k": {"100 K": 0.158, "150 K": 0.263, "200 K": 0.356, "250 K": 0.435, "300 K": 0.499, "400 K": 0.592, "500 K": 0.651, "600 K": 0.69}, "vibrational_entropy_at_300_k_j_per_k_and_mole_of_atoms": 13.6, "zero_point_energy_mev_per_atom": 96.5}, "vibrations": {"method": "Our sums over the same harmonic r²SCAN+rVV10 modes and Allen–Feldman diffusivities of our DFT code, with the cells pooled. A participation ratio is 1 where all atoms share a mode's energy equally.", "known_error": "They weren't checked against measurements. In four cells of various glasses, VASP's wavenumbers agreed within about 5 cm⁻¹ (root mean square). So small a cell describes the lowest band poorly, and overstates a localised mode's participation ratio.", "columns": ["per cent of the modes", "their mean diffusivity in mm²/s", "per cent of the conductivity at 300 K", "their mean participation ratio at Γ", "per cent of the infrared intensity at Γ, by the Born charges of every cell"], "by_wavenumber_per_cm": {"0 to 100": [4.2, 0.728, 11.5, 0.11, 0.3], "100 to 200": [11.1, 0.476, 19.1, 0.29, 1.5], "200 to 300": [12.8, 0.508, 21.7, 0.44, 3.2], "300 to 400": [13.3, 0.475, 18.9, 0.45, 5.7], "400 to 500": [11.8, 0.381, 11.8, 0.42, 9.1], "500 to 600": [9.8, 0.327, 7.0, 0.36, 10.2], "600 to 700": [8.5, 0.266, 4.1, 0.31, 12.4], "700 to 800": [7.5, 0.208, 2.2, 0.23, 14.8], "800 to 900": [7.1, 0.213, 1.7, 0.2, 14.6], "900 to 1000": [6.3, 0.197, 1.1, 0.15, 13.4], "1000 to 1100": [5.1, 0.196, 0.6, 0.12, 10.2], "1100 to 1200": [2.3, 0.164, 0.2, 0.05, 4.1], "1200 to 1300": [0.2, 0.063, 0.0, 0.03, 0.5]}}, "dielectric_response": {"method": "Perturbation theory in r²SCAN+rVV10 by our DFT code, on a shifted 2×2×2 mesh, with the ions' part from the harmonic modes at Γ. One soft mode can dominate that part in a cell, so these are medians over every cell.", "known_error": "These weren't themselves checked against measurements. In 356 oxide cells both constants were a median 2% above those of a method in VASP, whose static constant erred by about 25% against measured oxides. That one was 1.6 to 1.8 times too high for five of nine films with much La or Zr, and only 0.4 to 0.6 of the four highest measured constants, those of Nb₂O₅, SrTa₂O₆, LaLuO₃ and a bismuth borate.", "electronic_dielectric_constant": 3.72, "static_dielectric_constant": 9.69, "mean_born_charges_e": {"Al": 2.8, "Hf": 4.4, "N": -2.43, "O": -2.05, "Si": 3.23}}, "run_times": ["r²SCAN+rVV10 relaxation, perturbation theory with a field and Allen–Feldman sums in our DFT code, 6 runs (96 to 104 atoms): 304 to 472 s each on 16 vCPUs (AMD EPYC)."]}